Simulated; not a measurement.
{"formula": "LaScTe2", "space_group": "R3m", "property": "magnetic moments under pressure", "method": {"name": "r²SCAN+rVV10, from cells of slightly less and more volume with the shape and atoms relaxed, at 0 K", "program": "dft", "known_error": "In our tests of r²SCAN on three strongly magnetic metals, the net moment's fall with pressure was within 12% of the measured one in two of them, but three times too small in YFe₂, and in 29 crystals whose d ln m/d ln V was 1 or more, another meta-GGA found no magnetic order in half, and typically differed by a factor of two in the rest."}, "notes": ["The values leave out spin–orbit coupling."], "caution": "The crystal's structure or ground state is in some doubt; see the notes after the results.", "structure": {"cell": {"a": 4.231, "c": 22.678}, "sites": [["La", "3a", 0, 0, 0], ["Sc", "3a", 0, 0, 0.1733], ["Te", "3a", 0, 0, 0.5751], ["Te", "3a", 0, 0, 0.7633]], "relaxed_in": "r²SCAN+rVV10", "starting_structure": "a calculated one from the Alexandria database"}, "values": {"log_moment_slope_with_log_volume": 5.48, "hydrostatic_bulk_modulus_GPa": 62.5}, "ground_state": {"method": "r²SCAN+rVV10", "program": "dft", "energy_above_hull_meV_per_atom": 38, "magnetic_order": "antiferromagnetic", "kind_of_order_is_decided_in_this_method": false}, "notes_on_the_results": {"notes": ["With 2% less and more volume (steps of 0.02 in ln V), and the shape and atoms relaxed, in the same magnetic order, the pressure changes by +1.30 and −1.19 GPa, which is a bulk modulus of 62.5 GPa. Each 1% of volume changes a by 0.39% and c by 0.22%.", "The integral of the spin density's size, which is 0.14 μB per atom, changes by −10.31% when squeezed and by +11.60% when stretched, so d ln m/d ln V is 5.48.", "The remaining notes are on the crystal's structure and ground state.", "The magnetic order is undecided, since the lowest states are too close to rank with confidence. Only some starts reach its moments, and DFT often gives such a metal moments that the real one lacks, so this one's may not be real."]}, "run_times": {"this_property": ["r²SCAN+rVV10 relaxation in a fixed cell, 5 runs (8 atoms, 432 k-points, spin-polarised): from 31 s (1 step) to 65 s (4 steps) on 16 vCPUs (Intel Xeon), summing to 3.8 min."]}}